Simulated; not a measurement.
{"formula": "Li2Cu2US4", "space_group": "C2/m", "property": "Bader charges", "method": {"name": "r²SCAN, with Bader's analysis of the density", "program": "our DFT code", "known_error": "In our tests on over 100 crystals, our DFT code's and VASP's mean charges of an element differed by 0.01 e in the median, and by about 0.3 e at most, in perchlorates, where our DFT code's match a calculation with all the electrons."}, "notes": ["Sites are numbered by element in the order of the structure's list, and are given only where an element's atoms differ by 0.05 e or more.", "A Bader charge is not an oxidation state: in a salt it's usually smaller, and in an alloy it also counts how the atoms share the space.", "Our own script averages the atoms' charges, and gives any maximum of the density on a bond between two like atoms of a non-metal or metalloid to those atoms.", "The values leave out spin–orbit coupling.", "The remaining notes are on the crystal's structure and ground state.", "A partly filled 5f shell has several states in r²SCAN, and a calculation can end in one that is up to 0.1 eV per atom above the lowest, with another gap and another ranking of the magnetic orders.", "The ground state's moments on uranium are the spins alone, without the orbital moments that spin–orbit coupling brings. The real moments on uranium, and their order, may be quite different, or they may vanish.", "r²SCAN puts the filled 5f levels of uranium too high and the empty ones too low, so the real gap may be much wider than r²SCAN's.", "The ground state's two gaps alone don't show whether spin–orbit coupling has inverted the bands.", "With spin–orbit coupling a gap in r²SCAN is usually too narrow, unless the bands are inverted, so it needn't be nearer the real one than the gap without.", "r²SCAN can choose the wrong magnetic order, or give one to a crystal that really has none."], "values": {"mean_charges_e": {"Li": 0.91, "Cu": 0.45, "U": 2.0, "S": -1.18}, "charges_of_unlike_sites_e": {"S1": -1.15, "S2": -1.21}, "mean_basin_volumes_Å3": {"Li": 4.3, "Cu": 13.0, "U": 19.0, "S": 28.8}}, "structure": {"cell": {"a": 13.805, "b": 3.777, "c": 7.549, "beta": 121.14}, "sites": [["Li", "4i", 0.141, 0, 0.7241], ["Cu", "4i", 0.3234, 0, 0.6157], ["U", "2a", 0, 0, 0], ["S", "4i", 0.2269, 0, 0.2528], ["S", "4i", 0.4848, 0, 0.2451]], "relaxed_in": "r²SCAN", "starting_structure": "a calculated one from the Alexandria database"}, "ground_state": {"method": "r²SCAN", "program": "our DFT code", "energy_above_hull_meV_per_atom": 24, "magnetic_order": "antiferromagnetic"}, "run_times": {"this_property": ["Our DFT code, r²SCAN single point with Bader charges (18 atoms, 120 k-points, spin-polarised): 45 s on 16 vCPUs (Intel Xeon)."]}}